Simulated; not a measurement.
{"formula": "GeS", "space_group": "Pnma", "property": "relaxed structure and ground state", "method": {"name": "r²SCAN+D3", "program": "dft", "in_general": "The crystal is relaxed with density functional theory in a plane-wave PAW code, using r²SCAN+D3, with spin. That is r²SCAN, a meta-GGA functional, with the D3(BJ) correction for dispersion forces. DFT starts from a learned potential's guess (PET-MAD or PET-OMat) where that lies near the starting structure, and from the starting structure too where the guess goes far. A few collinear magnetic orders are tried wherever a moment survives, and the relaxation keeps the starting symmetry unless such an order lowers it. All this is at 0 K, for perfectly ordered crystals, without zero-point energy, spin–orbit coupling or a Hubbard U. D3 adds an attraction between pairs of atoms, whose strength goes by their elements and their numbers of neighbours. It is used with Becke–Johnson damping and without its three-body term. D4 has one, but its pair terms differ too, since they depend on charges and have other fitted numbers. In the binding between layers, chains or molecules, that difference outweighed the triples in about half of 38 crystals that we compared. For some elements the pairs' strength can change abruptly with the number of neighbours, which put steps of up to 75 meV per atom in the energies of their measured crystals as we scaled the cells. Such steps turned up with Cr, Mn, Fe, Co, Ni, Ge, Mo, Tc, Ru, Pd, In, Sn, W, Re, Tl and Pb, though seldom with some of them."}, "notes": ["The dispersion term of r²SCAN+D3 can change abruptly with an atom's number of neighbours. As we scaled measured crystals' cells, this put steps of up to 5 meV per atom in the energies of some with Ge. We didn't check this crystal or its elements' references for such a step. One could make its cell and energy wrong."], "caution": "Some of these results are doubtful; see the notes after them.", "structure": {"cell": {"a": 10.697, "b": 3.598, "c": 4.487}, "sites": [["Ge", "4c", 0.1264, 0.25, 0.1361], ["S", "4c", 0.3463, 0.25, 0.9913]], "relaxed_in": "r²SCAN+D3", "starting_structure": "a measured one from the Crystallography Open Database", "before_relaxation": {"space_group": "Pnma", "cell": {"a": 10.47, "b": 3.641, "c": 4.297}, "sites": [["Ge", "4c", 0.122, 0.25, 0.127], ["S", "4c", 0.3491, 0.25, 0.9989]]}}, "values": {"volume_Å3_per_atom": 21.59, "density_g_per_cm3": 4.03, "formation_energy_eV_per_atom": -0.285, "band_gap_eV": 1.36, "least_direct_gap_eV": 1.36, "magnetic_order": "none"}, "measured": ["Measured at an unlisted temperature: a = 10.470 Å, b = 3.641 Å and c = 4.297 Å (Bissert and Hesse, Acta Crystallographica B 34, 1322, 1978; COD 2107064). The relaxed volume is 5.4% larger. In the measured cell, the relaxed fractional coordinates put every atom within 0.06 Å of its measured place."], "notes_on_the_results": {"notes": ["Relaxed GeS: space group Pnma, 8 atoms in the primitive cell, 21.59 Å³ per atom, 4.03 g/cm³", "Neighbours: Ge has 3 S (2 at 2.42 and 1 at 2.44 Å) [GeS₃ trigonal pyramid]. S has 3 Ge (2 at 2.42 and 1 at 2.44 Å). The shortest Ge–Ge distance is 3.47 Å.", "The strongest bonds, judged by their lengths, form layers, and the shortest contact between those is Ge–S at 3.43 Å.", "Formation energy: −0.285 eV per atom, from Ge (space group Fd-3m) and orthorhombic S₈ (space group Fddd).", "D3's coefficients for Ge aren't steady in this crystal. As its lengths go from 85% to 102%, their change moves D3's energy by 26 meV per atom, by the program s-dftd3. In our tests of HSE06+D3, crystals in which it moved by over 8 meV per atom typically came out 2% larger in volume than in r²SCAN+rVV10, and others 3% smaller. So this cell and its energy may be false.", "Magnetism: no moments survive from a start with parallel spins.", "Band gap (r²SCAN+D3): 1.36 eV, direct, at Γ."], "on_the_method": {"caveats": ["D3's coefficients for Ge aren't steady in this crystal. As its lengths go from 85% to 102%, their change moves D3's energy by 26 meV per atom, by the program s-dftd3. In our tests of HSE06+D3, crystals in which it moved by over 8 meV per atom typically came out 2% larger in volume than in r²SCAN+rVV10, and others 3% smaller. So this cell and its energy may be false.", "D3's coefficients change steeply with this crystal's size, which may have given it a false cell, energy, modulus or magnetic order."]}}, "run_times": {"this_calculation": ["r²SCAN+D3 single point (8 atoms, 60 k-points, spin-polarised): 10 s on 4 vCPUs (Intel Xeon).", "r²SCAN+D3 relaxation (8 atoms, 60 k-points, 9 steps): 25 s on 4 vCPUs (Intel Xeon).", "r²SCAN+D3 relaxation (8 atoms, 240 k-points, 6 steps): 29 s on 16 vCPUs (Intel Xeon).", "r²SCAN+D3 single point with band energies, 3 runs (8 atoms, 60 k-points): from 3 s (bands at 14 k-points) to 8 s (bands at 94 k-points) on 4 vCPUs (Intel Xeon), summing to 15 s.", "s-dftd3, D3 dispersion energies at several volumes (8 atoms): 1 s on 4 vCPUs (AMD EPYC).", "Together these used 11 vCPU-minutes."]}}